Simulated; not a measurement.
{"formula": "K2NaFeF6", "space_group": "Fm-3m", "property": "electric field gradients and quadrupole couplings", "method": {"name": "r²SCAN+U (U = 2.5 eV on Fe)", "program": "dft", "known_error": "In our tests on 74 crystals, none a known magnet or with a U, 83 quadrupole couplings lay typically 10% from the measured ones, but small ones can be far off, and in four salts with nearly degenerate d orbitals Fe's Mössbauer splittings were mostly 1.6 to 3 times too large."}, "notes": ["The gradients are for atoms at rest. Vzz is the tensor's principal value of largest size.", "The gradients are those of the magnetic state, whose order, uneven filling of the orbitals or slight distortion can give a site a gradient or an asymmetry that the structure's symmetry forbids. Where it makes a site's atoms differ, the largest is given.", "The remaining notes are on the crystal's structure and ground state.", "In our tests on five chlorides and bromides, the gap in r²SCAN with a U was up to 1.5 eV too narrow. We have tested no fluoride, whose gap may be several eV too narrow.", "r²SCAN+U can choose the wrong magnetic order, or give one to a crystal that really has none."], "values": {"sites": {"K": {"Vzz_1e21_V_per_m2": 0.0}, "Na": {"Vzz_1e21_V_per_m2": 0.0}, "Fe": {"Vzz_1e21_V_per_m2": 0.0}, "F": {"Vzz_1e21_V_per_m2": 5.57, "asymmetry": 0.0, "Vzz_axis": "along ⟨100⟩ (towards a neighbouring Fe)"}}}, "structure": {"cell": {"a": 8.293}, "sites": [["K", "8c", 0.25, 0.25, 0.25], ["Na", "4a", 0, 0, 0], ["Fe", "4b", 0.5, 0.5, 0.5], ["F", "24e", 0.2666, 0, 0]], "relaxed_in": "r²SCAN+U (U = 2.5 eV on Fe)", "starting_structure": "a calculated one from the Materials Project"}, "ground_state": {"method": "r²SCAN+U", "program": "dft", "energy_above_hull_meV_per_atom": 0, "magnetic_order": "antiferromagnetic"}, "notes_on_the_results": {"notes": ["Among the atoms of F, Vzz lies along 3 different directions.", "By Löwdin's projections, F's p orbital along the axis of Vzz holds 1.87 electrons, and the two across it 1.95 each on average. These counts move charge from anions to cations, so they compare only between sites with like neighbours, and to about 0.03 electron. In our tests an imbalance of under 0.2 electron followed the gradient poorly."]}, "run_times": {"this_property": ["r²SCAN+U single point with electric field gradients (20 atoms, 216 k-points, spin-polarised): 21 s on 16 vCPUs (AMD EPYC).", "r²SCAN+U single point (20 atoms, 216 k-points, spin-polarised): 23 s on 16 vCPUs (AMD EPYC).", "Together these used 12 vCPU-minutes."]}}